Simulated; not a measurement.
{"formula": "LiPuO2(PO4)", "space_group": "P-1", "property": "magnetic ground state among collinear orders", "method": {"name": "r²SCAN+U (U = 1 eV on Pu)", "program": "dft", "known_error": "Our tests don't give its error for the magnetic order of a compound of Np or Pu, and it can choose the wrong order, or give one to a crystal that really has none."}, "notes": ["The moments are spins alone, and a site's is that within a sphere whose radius is about 0.4 of its atom's shortest bond.", "A label such as Pu1 counts that element's sites, in the structure's order.", "The values with spin–orbit coupling rest on a further run, with no atom moved and the spins started along c. All the others leave it out. A small change in an actinide's spin doesn't show that the coupling matters little.", "The moments on plutonium are the spins alone, without the orbital moment, which opposes the spin and is usually as large or larger. The real moments on plutonium, and their order, may be quite different, or they may vanish."], "caution": "Some of these results are doubtful; see the notes after them.", "values": {"magnetic_order": "ferromagnetic", "kind_of_order_is_decided_in_this_method": false, "net_moment_μB_per_formula_unit": 2.0, "magnetisation_T": 0.2, "site_moments_μB": {"Pu1": 1.63, "Pu2": 1.66, "O1": -0.11, "O2": -0.1}, "with_spin_orbit": {"sizes_of_spin_moments_μB": {"Pu": 1.51}, "net_spin_moment_μB_per_formula_unit": 1.86}, "without_it_on_the_same_k_points": {"sizes_of_spin_moments_μB": {"Pu": 1.64}, "net_spin_moment_μB_per_formula_unit": 2.0}, "list_of_orders": [{"order": "spins opposed in none of the Pu1–Pu1 pairs at 4.93 Å, all at 5.06 Å and half of the Pu1–Pu2 pairs at 5.55 Å", "energy_meV_per_magnetic_atom": -0.7}, {"order": "spins opposed in all of the Pu1–Pu1 pairs at 4.93 Å, none at 5.06 Å and all of the Pu1–Pu2 pairs at 5.55 Å", "energy_meV_per_magnetic_atom": -0.7}, {"order": "spins opposed in all of the Pu1–Pu1 pairs at 4.93 Å, all at 5.06 Å and all of the Pu1–Pu2 pairs at 5.55 Å", "energy_meV_per_magnetic_atom": -0.7}, {"order": "parallel spins", "energy_meV_per_magnetic_atom": 0}]}, "structure": {"cell": {"a": 4.926, "b": 5.061, "c": 9.973, "alpha": 90.07, "beta": 82.67, "gamma": 74.52}, "sites": [["Li", "2i", 0.0631, 0.5469, 0.2296], ["Pu", "1a", 0, 0, 0], ["Pu", "1h", 0.5, 0.5, 0.5], ["P", "2i", 0.4299, 0.9706, 0.2556], ["O", "2i", 0.1689, 0.5334, 0.5961], ["O", "2i", 0.2333, 0.6756, 0.0067], ["O", "2i", 0.2223, 0.1466, 0.1651], ["O", "2i", 0.2753, 0.1504, 0.8279], ["O", "2i", 0.3115, 0.734, 0.3129], ["O", "2i", 0.4538, 0.1505, 0.3736]], "relaxed_in": "r²SCAN+U (U = 1 eV on Pu)", "starting_structure": "a guess, made by putting other elements into another crystal's structure, and relaxing or resizing it with learned potentials"}, "ground_state": {"method": "r²SCAN+U", "program": "dft", "energy_above_hull_meV_per_atom": 17}, "notes_on_the_results": {"notes": ["By their coarse meshes of k-points, the list's energies can be several meV off.", "The lowest orders that were compared lie within 1 meV per magnetic atom of each other, so in this method the crystal would order only below about 10 K, if at all, unless other pairs of spins couple more strongly.", "The magnetic order is undecided, since the lowest states are too close to rank with confidence. One of them has opposed spins and no net moment, and the values are for another.", "This is the lowest state found from 13 collinear starts. The list's distances and energies, per Pu, are from rougher runs with fewer k-points, on the structure relaxed from parallel spins. With the full k-points, and relaxed only where that promised a gain, the best other state lies within 0.1 meV per Pu of it. The gap depends on the order: in r²SCAN+U and on the same k-points, another state, with opposed spins and no net moment, has a gap that is 0.06 eV wider. The list leaves out further states, from −0.7 up.", "The electrons with a U may settle in several states, and this is the lowest that a search found in this cell."]}}